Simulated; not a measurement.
{"formula": "BaGeOF4", "space_group": "Pbcm", "property": "point defect", "of": {"defect": "interstitial O"}, "method": {"name": "r²SCAN supercell at one k-point, searched from several starting structures in PBEsol, relaxed in VASP, given its energies by single points in our DFT code, corrected for its size, and set against HSE06's band edges", "program": "VASP 6.6.1 for the supercells' structures, with our DFT code for their energies, our DFT code for the band edges and the permittivity, and pydefect 0.10.1 for the correction", "known_error": "This sort of defect wasn't checked systematically, but donors' levels deeper than 0.1 eV were 0.4 eV from measured ones on average, and anion vacancies' 0.6 eV; formation energies were 0.5 eV off for Schottky and Frenkel pairs, nearly all in halides, and a like calculation of neutral oxygen vacancies was 0.8 eV off. All those tests but the oxygen vacancies' had VASP's energies for the supercells, and not our DFT code's. The cells weren't relaxed again in our DFT code, which would usually change the energies only slightly."}, "notes": ["Charges from +2 to −2 were calculated, in a supercell of 112 atoms whose images lie 10.7 Å apart. There, at one mean-value k-point, away from Γ, VASP relaxed 22 defect structures with PBEsol, and then, with r²SCAN, the best at each charge that the defect held. A relaxation stops, often at its first step in the second functional, once it is predicted to gain under 4 meV more in the first or 8 meV in the second, and that gain is counted. One that runs out of steps may have up to 50 meV left. The size correction (after Kumagai and Oba) uses a static permittivity of 8.7 to 11.4 by axis.", "The remaining notes are on the crystal's structure and ground state.", "The gap of a halide in r²SCAN is typically 25 to 35% too narrow, by our tests."], "caution": "Some of these results are doubtful; see the notes after them.", "values": {"host_band_gap_eV": 6.28, "stable_charges": [2, 1, 0, -2], "transition_levels": [{"charges": "+2/+1", "above_valence_band_eV": 0.12, "below_conduction_band_eV": 6.15}, {"charges": "+1/0", "above_valence_band_eV": 1.38, "below_conduction_band_eV": 4.9}, {"charges": "0/-2", "above_valence_band_eV": 3.54, "below_conduction_band_eV": 2.74}], "formation_energy_with_fermi_level_at_valence_band_top_eV": {"+2": 1.52, "+1": 1.65, "0": 3.03, "-1": 6.75, "-2": 10.1}, "formation_energy_with_fermi_level_in_mid_gap_eV": 3.03, "growth_for_these_energies": {"favours_the_defect": "most", "chemical_potentials_from_elements_at_0_K_eV": {"O": -1.1}, "in_equilibrium_with": ["O₂ gas at 1000 K and 1 bar"]}, "opposite_growth": {"chemical_potentials_from_elements_at_0_K_eV": {"O": -2.84}, "in_equilibrium_with": ["elemental Ge", "solid BaF₂ from the Materials Project", "solid BaGeF₆ from the Materials Project"], "adds_to_formation_energy_eV": 1.74}, "unpaired_electrons": {"+2": 0, "+1": 1, "0": 0, "-2": 0}}, "structure": {"cell": {"a": 5.304, "b": 13.34, "c": 5.34}, "sites": [["Ba", "4d", 0.2362, 0.1008, 0.25], ["Ge", "4d", 0.1994, 0.8234, 0.25], ["O", "4c", 0.941, 0.25, 0], ["F", "4d", 0.0809, 0.4093, 0.25], ["F", "4d", 0.4902, 0.2689, 0.25], ["F", "8e", 0.321, 0.5837, 0.517]], "relaxed_in": "r²SCAN", "starting_structure": "a guess, made by putting other elements into another crystal's structure, and relaxing or resizing it with learned potentials"}, "ground_state": {"method": "r²SCAN", "program": "our DFT code", "energy_above_hull_meV_per_atom": 0, "magnetic_order": "none"}, "notes_on_the_results": {"notes": ["Aligned by the mean electrostatic potential, HSE06's valence-band top lies 0.88 eV below r²SCAN's, and its conduction-band bottom 0.40 eV above r²SCAN's, whose gap is 5.00 eV with the supercell's settings. Unless it is said below, a deep level stays put while those edges move, so its depth changes by that edge's shift.", "The formation energies and levels are from single points in our DFT code with r²SCAN, at the same k-point, on the structures that VASP relaxed: the perfect cell's and the defect's at charges of +2, +1, 0, −1 and −2. The elements' energies are our DFT code's too, as the chemical potentials are. The structures, the spins, the orbitals that decide which states count and the relaxation that follows a capture are VASP's. So are r²SCAN's own gap and band edges above, and the energy by which the perfect crystal traps a carrier, which therefore compares only roughly with the energies here.", "The level (0/−2) takes more than one electron at once (negative U), and there the charge −1 lies 0.19 eV higher.", "At a charge of −2, it has 1 Ge at 1.76 Å, and one F atom has moved 2.3 Å away from it. At a charge of 0, it has 1 O at 1.42 Å, and one O atom has moved 0.7 Å away from it. At a charge of +1, with one unpaired electron and 92% of the atoms' spin on two O, it has 1 O at 1.32 Å. At a charge of +2, it has 2 O at 1.46 Å.", "From its element at 0 K, whatever else that would form, it costs 1.10 eV less.", "At a charge of −2 the defect can capture a hole from the valence-band top, which frees 3.35 eV. Its luminescence isn't settled, since the run at a charge of −1 with the atoms held didn't finish. This capture is at the level (−1/−2), 3.35 eV above the valence-band top and 2.93 eV below the conduction-band bottom. That isn't among the levels above, since the state at a charge of −1 misses being stable by 0.19 eV where it comes nearest. In that state, with one unpaired electron and 91% of the atoms' spin on one O and one F, it has 1 Ge at 1.84 Å, 1 F at 1.95 Å and 1 Ba at 2.64 Å, and one F atom has moved 1.6 Å away from it.", "That near the valence-band top, and at so high a charge, (+2/+1) may not lie in the gap at all, given the error of the correction for the cell's size.", "F₂ and O₂ are taken as no richer than at 1000 K and 1 bar, and all else is at 0 K. With the Fermi level less than 1.23 eV below the conduction-band bottom its energy is below zero, so it would form until it had pushed the Fermi level back.", "The level (+2/+1) lies inside r²SCAN's own valence band, and would leave the gap if it moved with that edge to HSE06's. By this method, the last hole at a charge of +2 is bound hardly more deeply, if at all, than one that traps itself in the perfect crystal, which gains 1.08 eV with its self-interaction avoided. So it may belong or pass to the host, and that charge may not be stable. Each charge's spin was chosen at a k-point that splits degenerate levels, and in PBEsol unless another came close there, so a higher one may be the true one. Only its likeliest places were calculated, so a lower one may have been missed. At a charge of −2 it has pushed one F so far that it may have taken that atom's site, and left that atom as the interstitial. The two may then cost less apart. Only the nearest neighbours are listed, so longer bonds may be left out. HSE06 often makes so wide a gap too narrow, by a few tenths of an eV or, in the widest, by over 2 eV, so levels may lie further from one edge or both than is given, and one just inside the true gap may be missed. The edges' error also passes into the formation energies of charged states, and of those with a shallow or localised carrier."]}, "run_times": {"this_property": ["Our DFT code, r²SCAN single point (28 atoms, 36 k-points): 16 s on 4 vCPUs (AMD EPYC).", "Our DFT code, HSE06 single point with band energies (28 atoms, 18 k-points, bands at 2 k-points): 96 s on 16 vCPUs (Intel Xeon).", "Our DFT code, r²SCAN single point with band energies (28 atoms, 64 k-points, bands at 4 k-points): 31 s on 4 vCPUs (AMD EPYC).", "Our DFT code, r²SCAN DFPT Γ-point phonons, permittivity and Born charges with their ground state (28 atoms, 36 k-points, further k-points of its own for the field's response): 82 s on 16 vCPUs (Intel Xeon).", "pydefect, finite-size charge corrections, 18 runs: 2 to 3 s each on 4 vCPUs (AMD EPYC), summing to 44 s.", "Our DFT code, r²SCAN single point, 6 runs (1 k-point): from 43 s (112 atoms) to 4.5 min (113 atoms, spin-polarised, charged cell) on 4 vCPUs (Intel Xeon), summing to 16 min.", "Its runs, timed or not, include those on the perfect crystal, and any on an element, but not those behind its hull of competing phases."]}}